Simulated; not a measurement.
{"property": "capture of carriers at a defect's level", "host": "β-Ga₂O₃", "formula": "Ga2O3", "space_group": "C2/m", "defect": "N on a site of O next to an interstitial Li", "symbol": "N_O–Li_i", "level": "(+1/0)", "lies_on": "site 2 of O's 3 kinds (4 Ga at a mean 2.01 Å in the crystal)", "method": "Every value is calculated by DFT, and not measured, in our plane-wave PAW DFT code. Each is under its method's name: the screened hybrid HSE06; DD-r²SCAN, which is r²SCAN with a share of 1/ε∞ = 0.265 of unscreened exact exchange; the middle-range hybrid HISS; or plain r²SCAN, whose gap is too narrow. The cell has 170 sites, on r²SCAN's lattice, with one mean-value k-point and smooth cutoffs centred on 510 eV (HSE06 and HISS) and 540 eV (DD-r²SCAN and r²SCAN). Each charge's start came from a search of many sites, shapes and spins in r²SCAN and HSE06, on an earlier build. HSE06 relaxed those starts. To find two states that a downhill path joins, one charge's structure is then given the other charge and relaxed. Each method relaxed both states at those spins, and followed each along the line through the minima, with closed shells kept unpolarised. Lower electronic states were searched for at both minima's structures, and not at the other points. The points take a looser SCF tolerance than the default, which moved a test's energy by under 0.2 meV. Where the carrier leaves its orbital on the defect, the difference of the two curves is extended as a straight line. Levels have Kumagai and Oba's correction (Phys. Rev. B 89, 195205), and count from that method's own band edges. The ions beyond the cell are added, as a second vibration that a point charge displaces, to the relaxation energies, Huang–Rhys factors, light, barriers and cross-sections. Cross-sections follow Alkauskas, Yan and Van de Walle (Phys. Rev. B 90, 075202), on each method's anharmonic curves. All take HSE06's electron–phonon coupling with the bands within 26 meV of the edge, uncorrected for the cell's charge, and a point charge's Sommerfeld factor at HSE06's harmonic mean mass. That analysis is by our own code. There is no spin–orbit coupling, dispersion term, vibrational entropy or narrowing of the gap by vibrations.", "lab_check": {"result": "This kind missed most of the marks that were set before it was compared with measurements. Only its levels passed. The figures are HSE06's, mostly for Si, Ge and GaN, and no gate oxide or silicon nitride was checked.", "levels": "Passed in HSE06 and DD-r²SCAN, and missed in the other two. 55 of 57 were found, and missed by 0.13 eV on average (10% of the gap), and by up to 0.67. DD-r²SCAN's missed by 0.13, HISS's by 0.18 and r²SCAN's by 0.28. Differences within a host missed by 0.14 eV, which is 90% of their mean size, though those over 0.2 eV had the right sign in 93% of pairs. The only three in oxides (Ga₂O₃ and ZnO) were all about 0.4 eV too shallow (34 to 71% of their depth). HSE06's gaps of GaN and AlN are 8% too narrow, and the other hybrids' 5 to 16% too wide. Oxides' gaps may be further off.", "relaxation_energies": "Missed. 20 were too large by 0.17 eV on average (53% of the measured mean), as an offset and not a factor, and the other hybrids' were larger still. In GaN about 0.07 eV of that comes from how the measured ones are defined. Changes within a host were good to 28%, and those over 0.1 eV had the right sign in 96% of pairs. Ten phonon energies were 37% too low, largely as they leave out the ions beyond the cell.", "light": "Missed. All 16 energies were too low, by 0.45 eV on average (17%; DD-r²SCAN's missed by 12% and HISS's by 11%) and by up to 1.3 in ZnO, though changes over 0.2 eV within a host all had the right sign. Ten widths in GaN were within 11% on average, but their order was unreliable.", "cross_sections": "Missed badly. 30 of 44 got a value. The 16 that release under three times their relaxation energy were off by a median factor of 10, and by up to 10⁵. The other 14 were off by a median factor of about 6,000, and by up to 10¹⁰ or more, nearly all too low, as were all 7 at attractive centres.", "barriers": "Missed. The cross-sections' own had a value for only 11, which missed by 0.02 eV on average, or as much as their size. Of the 16 classical barriers on the curves, 8 were under 0.1 eV, and the rest were 0.12 to 2.3 eV. So a high barrier or a small cross-section here doesn't show that the real capture is slow."}, "known_error": "A random sample, of 69 levels of 25 defects, was repeated in HSE06 in a cell about twice as large, at one k-point. In gaps over 2 eV the levels moved by 0.3% of the gap on average, the relaxation energies by 1.5% of their mean and the barriers by 5% of theirs. In narrower gaps those were 1.3%, 7% and 27%, the last mostly in a few cases. Cross-sections typically moved under twofold, but at worst by over 10⁵ (in Ge). By the later, fuller set of those repeats, about one in nine distances between the minima, and one in seven Huang–Rhys factors, moved by 10% or more. Searching 26 crossings in all coordinates changed their barriers by about 20% of their mean, and lowered 5 by over 0.1 eV. In a small cell, VASP's HSE06 repeated 172 sums of the two relaxation energies to 0.3% of their mean in the wider gaps, and to 0.5% in the narrower. In one more it ended in another electronic state, and was 55% higher. A barrier that rests on an extended curve is rough. Searching 61 defects again, with three times the random moves, found a lower state at 7 of their 183 stable charges (4%).", "definitions": "Q is the mass-weighted distance along the straight line from the higher charge's minimum (x = 0) to the lower's (x = 1). A charge's relaxation energy is its energy at the other's structure above its own minimum. Its phonon energy is from the cell's curvature along Q about that minimum, and its Huang–Rhys factor counts the phonons in its relaxation. A barrier on the curves is the least classical energy at which the two states meet, with the carrier at its band's edge. Tunnelling or a crossing off the line can make a real activation energy far lower, and a repulsive centre's field adds to it. Marcus's is (released − λ)²/4λ, for the mean relaxation energy λ, where the two are within twofold. A capture is inverted if it releases more than the final charge's relaxation energy. Light's energies are vertical ones, between the level and that band's edge. They're given where they lie in the gap and both charges keep the carrier on the defect, and don't show that it glows. A width is at half height, for a Gaussian. It takes one vibration along the line for all those in the cell, and so is narrower than they would give wherever soft and stiff ones both take part. A cross-section is for direct capture by many phonons alone, into one final structure, and is the coefficient over √(3kT/m), with the density-of-states mass. It leaves out capture through excited or hydrogen-like states, other vibrations, Auger capture and light, so a real one can be far larger. The carrier is taken to be in its band, though many oxides trap holes by themselves. A host's atom between the sites, with an empty site beside it, has sometimes just swung aside by about 1 Å, with its bonds whole. A small v is a vacancy.", "notes_with_values_in_HSE06_unless_they_name_another_method": ["In this host HSE06 traps a hole with no defect, about 0.24 eV from its band's edge. So a defect binds one only by as much as its level is deeper than that.", "Some of these results are doubtful; see the notes after them."], "band_gap_eV": {"HSE06": 4.21, "DD-r²SCAN": 5.54, "HISS": 5.39, "r²SCAN": 3.02}, "level_above_valence_band_eV": {"HSE06": 1.16, "DD-r²SCAN": 1.97, "HISS": 1.82, "r²SCAN": 0.45}, "distance_between_the_minima_u½Å": {"HSE06": 2.96, "DD-r²SCAN": 3.22, "HISS": 3.37, "r²SCAN": 2.8}, "longest_move_of_an_atom_Å": {"HSE06": 0.22, "DD-r²SCAN": 0.24, "HISS": 0.26, "r²SCAN": 0.19}, "part_of_each_relaxation_energy_from_ions_beyond_the_cell_eV": 0.3, "states": [{"charge": 1, "net_spin_μB": 1, "structure_in_HSE06": "One Li lies between the sites, with 4 O at 1.74 to 2.23 Å and 2 Ga at 2.31 to 2.37 Å. One N lies on a 4-fold site of O, with 4 Ga at 1.90 to 2.29 Å. Those two atoms are 3.65 Å apart.", "relaxation_is_a_rough_one_from_an_extended_curve_in": "r²SCAN", "relaxation_energy_eV": {"HSE06": 1.11, "DD-r²SCAN": 1.3, "HISS": 1.39, "r²SCAN": 0.87}, "phonon_energy_meV": {"HSE06": 29, "DD-r²SCAN": 29, "HISS": 29, "r²SCAN": 27}, "Huang_Rhys_factor": {"HSE06": 32.0, "DD-r²SCAN": 39.0, "HISS": 42.0, "r²SCAN": 25.0}}, {"charge": 0, "net_spin_μB": 0, "structure_in_HSE06": "One Li lies between the sites, with 4 O at 1.76 to 2.12 Å and 2 Ga at 2.30 to 2.34 Å. One N lies on a 4-fold site of O, with 4 Ga at 1.86 to 1.98 Å. Those two atoms are 3.59 Å apart.", "relaxation_energy_eV": {"HSE06": 1.47, "DD-r²SCAN": 1.65, "HISS": 1.73, "r²SCAN": 1.34}, "phonon_energy_meV": {"HSE06": 38, "DD-r²SCAN": 38, "HISS": 38, "r²SCAN": 38}, "Huang_Rhys_factor": {"HSE06": 35.0, "DD-r²SCAN": 39.0, "HISS": 41.0, "r²SCAN": 31.0}}], "electron_capture": {"reaction": "N_O–Li_i(+1) + e⁻ → N_O–Li_i(0)", "centre": "attractive", "energy_released_eV": {"HSE06": 3.05, "DD-r²SCAN": 3.58, "HISS": 3.57, "r²SCAN": 2.57}, "Marcus's_barrier_eV": {"HSE06": 0.6, "DD-r²SCAN": 0.75, "HISS": 0.65, "r²SCAN": 0.49}, "emitted_light_eV": {"HSE06": 1.58, "DD-r²SCAN": 1.93, "HISS": 1.84, "r²SCAN": 1.23}, "its_width_at_0_K_eV": {"HSE06": 0.58, "DD-r²SCAN": 0.59, "HISS": 0.6, "r²SCAN": 0.57}, "absorbed_light_that_frees_the_carrier_eV": {"HSE06": 4.16, "DD-r²SCAN": 4.88, "HISS": 4.96}, "doubts_on_the_cross_section": "With the coupling at N_O–Li_i(+1) instead, HSE06 gives 1e-19 cm². An attractive centre often captures much faster through its hydrogen-like states.", "direct_multiphonon_cross_section_at_300_K_cm²": {"HSE06": 1.8e-21, "DD-r²SCAN": 1.7e-23, "HISS": 7.9e-23}, "its_range_among_the_hybrids_in_decades": 2.0, "in_HSE06": {"coupling_eV_per_u½Å": 0.0011, "coupling_taken_at": "N_O–Li_i(0)", "Sommerfeld_factor_at_300_K": 7.7, "coefficient_at_300_K_cm³_per_s": 4.1e-14, "cross_section_cm²": {"150 K": 2e-22, "450 K": 1.2e-20}, "its_activation_energy_near_300_K_eV": 0.11}}, "hole_capture": {"reaction": "N_O–Li_i(0) + h⁺ → N_O–Li_i(+1)", "centre": "neutral", "energy_released_eV": {"HSE06": 1.16, "DD-r²SCAN": 1.97, "HISS": 1.82, "r²SCAN": 0.45}, "barrier_rests_on_an_extended_curve_in": "r²SCAN", "barrier_on_the_curves_eV": {"HSE06": 0.0, "HISS": 0.06, "r²SCAN": 0.07}, "Marcus's_barrier_eV": {"HSE06": 0.0, "DD-r²SCAN": 0.04, "HISS": 0.01, "r²SCAN": 0.1}, "emitted_light_eV": {"DD-r²SCAN": 0.66, "HISS": 0.43}, "its_width_at_0_K_eV": {"DD-r²SCAN": 0.49}, "absorbed_light_that_frees_the_carrier_eV": {"HSE06": 2.63, "DD-r²SCAN": 3.61, "HISS": 3.56, "r²SCAN": 1.79}, "doubts_on_the_cross_section": "A value over 1.1e-14 cm² passes what s-wave scattering allows at 300 K, so it only shows that the capture is very fast.", "direct_multiphonon_cross_section_at_300_K_cm²": {"HSE06": 2.5e-14, "DD-r²SCAN": 9e-16, "HISS": 7e-15}, "its_range_among_the_hybrids_in_decades": 1.4, "in_HSE06": {"coupling_eV_per_u½Å": 0.024, "coupling_taken_at": "N_O–Li_i(+1)", "Sommerfeld_factor_at_300_K": 1.0, "coefficient_at_300_K_cm³_per_s": 1.5e-07, "cross_section_cm²": {"150 K": 3.9e-14, "450 K": 1.8e-14}, "its_activation_energy_near_300_K_eV": -0.02}}, "agreement_between_methods": {"the_level_lies": {"in the gap's lower half": "HSE06, DD-r²SCAN, HISS and r²SCAN"}, "the_lower_barrier_on_the_curves_is": {"the hole's": "HSE06, DD-r²SCAN, HISS and r²SCAN"}, "the_electron's_capture_is": {"inverted": "HSE06, DD-r²SCAN, HISS and r²SCAN"}, "the_hole's_capture_is": {"inverted": "HSE06, DD-r²SCAN and HISS", "not inverted": "r²SCAN"}, "range_of_λ_among_the_hybrids_as_percent_of_its_mean": 19}, "atoms_in_HSE06": {"orbital_that_takes_the_carrier": "By Löwdin's projections at x = 0.5 and one k-point, which can make like atoms differ, it has 60% on N1 (mostly p) and 6% on O7 (mostly p), and 2% on the half of the atoms that is furthest from the defect.", "bonds_and_near_distances_that_change_most_Å_from_+1_to_0": ["Ga4–N1 2.295 → 1.941", "O4–Ga4 2.088 → 2.247", "O5–Ga4 2.022 → 2.127", "O4–Li1 2.225 → 2.125", "O8–Ga4 1.880 → 1.970", "Ga2–O3 2.020 → 2.100"], "columns": "atom | place at x = 0, in Å from the defect's middle | move to x = 1, in Å | moments at x = 0 and 1, in μB | Bader charges likewise", "nearest_atoms": ["Li1 | 0.82 0.75 -1.44 | 0.01 0.05 0.06 | 0.00 0.00 | 0.87 0.86", "N1 | -0.82 -0.75 1.44 | 0.16 -0.01 0.04 | 0.69 0.00 | -1.23 -1.65", "O1 | 2.39 0.76 -2.22 | 0.00 0.01 -0.01 | 0.00 0.00 | -1.40 -1.40", "O2 | -0.22 -0.69 -1.13 | 0.03 0.01 -0.02 | 0.01 0.00 | -1.38 -1.39", "O3 | -0.24 2.21 -1.08 | -0.02 0.02 -0.01 | 0.00 0.00 | -1.38 -1.38", "Ga1 | -2.08 -0.75 2.86 | 0.09 -0.01 -0.08 | 0.03 0.00 | 1.92 1.90", "Ga2 | -0.75 0.78 0.25 | 0.01 -0.06 0.05 | 0.02 0.00 | 1.97 1.95", "Ga3 | -0.50 -2.25 0.08 | -0.03 0.04 0.05 | 0.02 0.00 | 2.02 2.00", "O4 | 1.42 0.74 0.70 | 0.02 0.11 -0.05 | 0.02 0.00 | -1.36 -1.38", "Ga4 | 1.36 -0.76 2.15 | -0.21 0.00 0.04 | 0.04 0.00 | 2.02 1.99", "Ga5 | 2.96 0.77 -0.41 | 0.01 0.01 0.00 | 0.00 0.00 | 1.95 1.94", "O5 | 1.40 -2.23 0.76 | 0.01 -0.09 0.00 | 0.01 0.00 | -1.34 -1.35", "O6 | -2.44 -2.25 -0.25 | -0.02 -0.02 -0.03 | 0.03 0.00 | -1.32 -1.34", "O7 | 0.87 0.73 3.27 | 0.04 0.07 0.05 | 0.04 0.00 | -1.32 -1.34", "O8 | 3.20 -0.74 2.51 | -0.11 0.00 -0.02 | 0.00 0.00 | -1.34 -1.33"]}, "curves_in_HSE06": {"columns": "x | Q in u½Å | the cell's energy in eV above its own minimum, of N_O–Li_i(+1) | of N_O–Li_i(0). Brackets mark a point that the curve leaves out, as one charge's electrons are changing their state there or before it, and a dash one that wasn't obtained.", "points": ["-1.71 | -5.06 | 2.602 | 6.618", "-1.26 | -3.73 | 1.404 | 4.903", "-0.83 | -2.46 | 0.604 | 3.415", "-0.41 | -1.21 | 0.144 | 2.155", "0.00 | 0.00 | 0.000 | 1.171", "0.25 | 0.74 | 0.053 | 0.693", "0.50 | 1.48 | 0.209 | 0.326", "0.75 | 2.22 | 0.466 | 0.087", "1.00 | 2.96 | 0.815 | 0.000", "1.32 | 3.91 | (1.371) | 0.171", "1.59 | 4.71 | – | 0.635", "1.85 | 5.48 | – | 1.440", "2.10 | 6.21 | – | 2.649"]}, "host_crystal": {"primitive_cell_Å": ["0.0000 3.0398 0.0000", "-1.3888 0.0000 5.6410", "6.1283 -1.5199 0.0022"], "supercell_matrix": [[-2, -2, -1], [-4, 1, 0], [1, -1, -2]], "nearest_image_Å": 12.6, "means_over_directions_in_r²SCAN": {"optical_permittivity": 3.78, "static_permittivity": 11.0, "mean_longitudinal_optical_phonon_meV": 80}, "masses_of_one_band_and_valley_in_HSE06": {"electron": {"density_of_states": 0.27, "harmonic_mean": 0.27}, "hole": {"density_of_states": 3.7, "harmonic_mean": 3.6}}}, "notes_on_the_results": {"notes_with_values_in_HSE06_unless_they_name_another_method": ["This N_O–Li_i(+1) lies 0.78 eV above the lowest that was found at that charge, which lies on site 3 of O's 3 kinds (3 Ga at a mean 1.87 Å in the crystal). The level between the two charges' lowest states, which needs a change of site, is at 1.94 eV from the valence band's edge.", "In r²SCAN an atom ended over 0.25 Å from its start, so the values are for another structure than HSE06's."]}, "run_times": ["HSE06 relaxation and search for lower electronic states in our DFT code, 4 runs (171 atoms): 24 to 76 s each on one H100.", "HSE06 in our DFT code: both charges' relaxations, the points of both curves, and the searches for lower electronic states (171 atoms): 283 s on one H100.", "HSE06 relaxation of the perfect supercell, and band edges in the primitive cell, in our DFT code (170 atoms): 19 s on one H200.", "HSE06 electron–phonon couplings with the band edges in our DFT code (171 atoms): 195 s on one H100.", "DD-r²SCAN in our DFT code: both charges' relaxations, the points of both curves, and the searches for lower electronic states (171 atoms): 280 s on one H100.", "DD-r²SCAN relaxation of the perfect supercell, and band edges in the primitive cell, in our DFT code (170 atoms): 17 s on one H200.", "HISS in our DFT code: both charges' relaxations, the points of both curves, and the searches for lower electronic states (171 atoms): 413 s on one H100.", "HISS relaxation of the perfect supercell, and band edges in the primitive cell, in our DFT code (170 atoms): 51 s on one H200.", "r²SCAN in our DFT code: both charges' relaxations, the points of both curves, and the searches for lower electronic states (171 atoms): 1,093 s on 32 vCPUs (AMD EPYC 9755).", "r²SCAN relaxation of the perfect supercell, and band edges in the primitive cell, in our DFT code (170 atoms): 20 s on 32 vCPUs (AMD EPYC)."]}